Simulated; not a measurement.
{"formula": "Y2Ni2Ga", "space_group": "Immm", "property": "shifts of the vibrations at Γ with pressure", "method": {"name": "harmonic modes at Γ, from force constants by perturbation theory in r²SCAN, in cells with 2% less and more volume, with the shape and atoms relaxed", "program": "The DFT code, with our own scripts for the modes and their slopes", "known_error": "In our only test on a metal, Sb, the slope was nearly twice the measured one, while in 14 insulators without moments, half of 62 measured slopes, all under 10 cm⁻¹ per GPa, were met within 0.4."}, "notes": ["A Grüneisen parameter is −d ln ν/d ln V, and a slope is that times the frequency over the bulk modulus, both at zero pressure and 0 K.", "In our tests, two codes' Grüneisen parameters differed by up to 0.15 for lines above 170 cm⁻¹, and mostly by up to 0.4 for those from 90 to 150, and none under 90 was compared. For a line near 90 cm⁻¹ that pressure softens fast, they were −5.9 and −4.4.", "In our tests on 20 non-magnetic metals in r²SCAN, 1.5 times the k-points along each axis changed the highest line's Grüneisen parameter by 3% or less in 18, and by 10 and 14% in the other two.", "The k-points can move a metal's low modes far: in our tests a denser mesh raised one by half in one metal, and made a large imaginary one real in another."], "caution": "Some of these results are doubtful; see the notes after them.", "structure": {"cell": {"a": 4.169, "b": 5.329, "c": 8.262}, "sites": [["Y", "4i", 0, 0, 0.2982], ["Ni", "4g", 0, 0.2676, 0], ["Ga", "2b", 0, 0.5, 0.5]], "relaxed_in": "r²SCAN", "starting_structure": "a calculated one from the Materials Project"}, "values": {"highest_mode_slope_cm-1_per_GPa": 4.6, "highest_mode_gruneisen_parameter": 2.18, "least_gruneisen_parameter_of_modes_from_50_cm-1": 0.6, "modes": [{"frequency_cm-1": 125, "symmetry": "B2u", "allowed_in": "infrared", "gruneisen_parameter": 1.7, "slope_cm-1_per_GPa": 2.2, "kinetic_energy_and_motion": "Ni 61%, Y 39%"}, {"frequency_cm-1": 125, "symmetry": "Ag", "allowed_in": "Raman", "gruneisen_parameter": 2.2, "slope_cm-1_per_GPa": 2.8, "kinetic_energy_and_motion": "Y 63%, Ni 37%"}, {"frequency_cm-1": 131, "symmetry": "B1u", "allowed_in": "infrared", "gruneisen_parameter": 1.3, "slope_cm-1_per_GPa": 1.8, "kinetic_energy_and_motion": "Ga 67%, Ni 33%"}, {"frequency_cm-1": 132, "symmetry": "B3u", "allowed_in": "infrared", "gruneisen_parameter": 1.8, "slope_cm-1_per_GPa": 2.4, "kinetic_energy_and_motion": "Y 51%, Ni 31%, Ga 17%"}, {"frequency_cm-1": 141, "symmetry": "B1g", "allowed_in": "Raman", "gruneisen_parameter": 2.2, "slope_cm-1_per_GPa": 3.2, "kinetic_energy_and_motion": "Ni 100%"}, {"frequency_cm-1": 147, "symmetry": "B1u", "allowed_in": "infrared", "gruneisen_parameter": 2.9, "slope_cm-1_per_GPa": 4.3, "kinetic_energy_and_motion": "Y 51%, Ni 35%"}, {"frequency_cm-1": 153, "symmetry": "B2g", "allowed_in": "Raman", "gruneisen_parameter": 1.2, "slope_cm-1_per_GPa": 1.9, "kinetic_energy_and_motion": "Y 100%"}, {"frequency_cm-1": 157, "symmetry": "B3g", "allowed_in": "Raman", "gruneisen_parameter": 0.6, "slope_cm-1_per_GPa": 1.0, "kinetic_energy_and_motion": "Ni 86%"}, {"frequency_cm-1": 172, "symmetry": "B3g", "allowed_in": "Raman", "gruneisen_parameter": 1.81, "slope_cm-1_per_GPa": 3.2, "kinetic_energy_and_motion": "Y 86%"}, {"frequency_cm-1": 176, "symmetry": "B2u", "allowed_in": "infrared", "gruneisen_parameter": 1.9, "slope_cm-1_per_GPa": 3.4, "kinetic_energy_and_motion": "Ga 81%"}, {"frequency_cm-1": 188, "symmetry": "Ag", "allowed_in": "Raman", "gruneisen_parameter": 2.63, "slope_cm-1_per_GPa": 5.1, "kinetic_energy_and_motion": "Ni 63%, Y 37%"}, {"frequency_cm-1": 205, "symmetry": "B3u", "allowed_in": "infrared", "gruneisen_parameter": 2.18, "slope_cm-1_per_GPa": 4.6, "kinetic_energy_and_motion": "Ga 63%, Ni 37%"}], "bulk_modulus_GPa": 98, "percent_change_of_axes_for_1_percent_of_volume": {"a": 0.23, "b": 0.35, "c": 0.42}}, "ground_state": {"method": "r²SCAN", "program": "dft", "energy_above_hull_meV_per_atom": 0, "magnetic_order": "none"}, "notes_on_the_results": {"notes": ["If it's really a metal, free electrons largely hide the infrared lines.", "A separate calculation of its harmonic spectrum, by frozen waves, found no imaginary mode at its own wavevectors.", "The remaining notes are on the crystal's structure and ground state.", "Learned potentials relaxed some other structures of this formula and put them higher, and DFT didn't calculate them, so one may still be lower."]}, "run_times": {"this_property": ["r²SCAN relaxation in a fixed cell, 8 runs (5 atoms, 960 k-points): from 7 s (1 step) to 40 s (4 steps) on 16 vCPUs, summing to 1.7 min.", "r²SCAN DFPT Γ-point phonons with their ground state, 3 runs (5 atoms, 960 k-points): 4.7 to 5.0 min each on 16 vCPUs (AMD EPYC), summing to 15 min.", "Together these used 4.3 vCPU-hours."]}}